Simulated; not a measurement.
{"formula": "Ca6SnO8", "space_group": "Fm-3m", "property": "point defect", "of": {"defect": "Cl on O's site", "site": ["O", "24e", 0.2208, 0, 0]}, "method": {"name": "HSE06 supercell at one k-point, with the atoms held where r²SCAN left them after a search in PBEsol, and corrected for its size", "program": "VASP 6.6.1, with our DFT code for the band gap and the permittivities, and pydefect 0.10.1 for the correction", "known_error": "Twenty donors' levels were 0.13 eV from measured ones on average, but the eight deeper than 0.1 eV were 0.3 off and the worst 1.2."}, "notes": ["VASP then ran HSE06 on three of the defect's structures and on the perfect cell, with the atoms held. Those are the states that were stable in r²SCAN or might become so, and the hybrid hasn't tested any other charge. The valence-band top is the perfect cell's highest level, moved by r²SCAN's step from its k-point to the true top, and the gap of 4.9 eV is HSE06's by our DFT code. These values leave out spin–orbit coupling, which hardly changes the ground state's gap.", "Only the nearest neighbours are listed, so longer bonds may be left out.", "The remaining notes are on the crystal's structure and ground state.", "The gap in r²SCAN is typically 20 to 30% too narrow, by our tests."], "caution": "Some of these results are doubtful; see the notes after them.", "values": {"host_band_gap_eV": 4.9, "stable_charges": [1, -1], "transition_levels": [{"charges": "+1/-1", "above_valence_band_eV": 3.89, "below_conduction_band_eV": 1.01}]}, "structure": {"cell": {"a": 9.521}, "sites": [["Ca", "24d", 0, 0.25, 0.25], ["Sn", "4a", 0, 0, 0], ["O", "8c", 0.25, 0.25, 0.25], ["O", "24e", 0.2208, 0, 0]], "relaxed_in": "r²SCAN", "starting_structure": "a calculated one, made by putting other elements into a structure from the Materials Project or the Crystallography Open Database and relaxing it with the learned potential PET-OMat"}, "ground_state": {"method": "r²SCAN", "program": "our DFT code", "energy_above_hull_meV_per_atom": 14, "magnetic_order": "none"}, "notes_on_the_results": {"notes": ["Charges from +1 to −1 were calculated, in a supercell of 60 atoms whose images lie 9.5 Å apart. There, at one mean-value k-point, away from Γ, VASP relaxed 15 defect structures with PBEsol, and then, with r²SCAN, the best at each charge that the defect held. A relaxation stops, often at its first step in the second functional, once it is predicted to gain under 4 meV more in the first or 8 meV in the second, and that gain is counted. One that runs out of steps may have up to 50 meV left. The size correction (after Kumagai and Oba) uses a static permittivity of 11.1. Of two sites it is on the one that is lowest at a charge of +1, by 1.02 eV in PBEsol. Its other charges were started only there, and on another site its levels may differ.", "As the Fermi level rises through the gap, the defect's charge goes from +1 to −1. (+1/−1) lies 3.89 eV above the valence-band top and 1.01 eV below the conduction-band bottom. It takes more than one electron at once (negative U), and there the charge 0 lies 0.10 eV higher.", "Counting from the valence-band top, the study from r²SCAN's energies, in the same gap, has (+1/−1) at 3.80 eV.", "At a charge of +1, it has 4 Ca at 2.66 Å and 4 O at 3.17 Å, where O had 1 Sn at 2.10 Å and 4 Ca at 2.40 Å (of which 1 Sn is now 3.25 Å away), and lies 1.0 Å off the site. At a charge of −1, it has 4 Ca at 2.83 Å and 4 O at 2.93 Å, where O had 1 Sn at 2.10 Å and 4 Ca at 2.40 Å (of which 1 Sn is now 3.59 Å away), and lies 1.6 Å off the site.", "HSE06 often makes so wide a gap too narrow, by a few tenths of an eV or, in the widest, by over 2 eV, so levels may lie further from one edge or both than is given, and one just inside the true gap may be missed."]}, "run_times": {"this_property": ["Our DFT code, r²SCAN single point (15 atoms, 4×4×4 k-mesh): 5 s on 4 vCPUs (Intel Xeon).", "Our DFT code, HSE06 single point with band energies (15 atoms, 3×3×3 k-mesh, bands at 1 k-point): 18 s on 16 vCPUs (AMD EPYC).", "Our DFT code, r²SCAN single point with band energies (15 atoms, 5×5×5 k-mesh, bands at 4 k-points): 10 s on 4 vCPUs (AMD EPYC).", "Our DFT code, r²SCAN DFPT Γ-point phonons, permittivity and Born charges with their ground state (15 atoms, 4×4×4 k-mesh, further k-points of its own for the field's response): 35 s on 16 vCPUs (Intel Xeon).", "pydefect, finite-size charge corrections, 16 runs: 2 to 4 s each on 4 vCPUs (AMD EPYC), summing to 46 s.", "Its runs, timed or not, include those on the perfect crystal, and the semilocal search for the defect's structures."]}}